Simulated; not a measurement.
{"material": "amorphous SiO₂/largely crystalline HfO₂ with an oxide layer of 75% Ba and 25% Ta", "family": "dipole layers between amorphous silica and largely crystalline hafnia", "design": {"dopant": "Ta", "codopant": "Ba", "share": 75}, "added_cations_1e14_per_cm2": {"Ba": 5.44, "Ta": 1.81}, "method": "Learned potentials made this structure. NEP89 quenched the two films, and PET-MAD relaxed them, and then, with every mass set to 25 u, melted the middle of the stack at 5000 K, held it at 3200 K for 4.5 ps, cooled it to 1400 K in 9 ps and then to 100 K, and relaxed it. r²SCAN at 500 eV (PAW, Γ point, dipole correction) then relaxed it for up to 12 steps, towards 0.12 eV/Å. Atoms tagged 0 stayed where the potentials put them, and those tagged 2 moved as one body. The undoped stacks' and crystalline oxides' values were calculated beforehand in the DFT code, with the same PAW files. A threshold shift is the vacuum step of a blank, which is the same stack with a layer of HfO₂, less this stack's.", "check_against_measurements": "This method missed its check: for six elements, differences between mean shifts were 0.32 V off, where 0.25 was allowed and predicting no change gives 0.44. That supports a large change's direction, and not its size. The other quantities are unchecked. No measured shift was compared for Ba.", "limits": "There is no silicon channel, gate metal or fixed charge, and the layer was put at the interface by hand. The potentials have no explicit long-range electrostatics. PET-MAD's energies favour large dipoles more than r²SCAN's do, so it probably exaggerates differences between layers. The slab's free faces can set its gap. The melt's height is fixed by an assumed volume for each oxide, which the added thickness mostly repeats.", "note": "This is one small glass. Its step scatters from glass to glass by 0.6 to 1.2 V, depending on the layer, so only the mean of many is a prediction. A state's shares are as the DFT code divides it among the atoms, and another division would give other shares.", "zero_of_the_shifts": "The blank only adds HfO₂ to HfO₂, which should shift nothing, yet its vacuum step lies 0.26 ± 0.05 V from that of the stack with no layer, for an unknown cause. So the zero of these shifts is unsure by about that much, and those from the blank were mostly more negative than the measured ones.", "threshold_shift_of_all_cells_V": {"mean": -1.09, "standard_error": 0.079, "cells": 127, "mean_from_the_stack_with_no_layer": -0.825}, "left_out_of_the_mean_because": "the gap was under 0.2 eV", "r2SCAN": {"vacuum_step_hafnia_less_silica_eV": 0.747, "slab_gap_eV": 0.045, "highest_filled_state_shares": {"O": 0.95, "Si": 0.0, "Hf": 0.04, "Ba": 0.0, "Ta": 0.0}, "lowest_empty_state_shares": {"O": 0.4, "Si": 0.6, "Hf": 0.0, "Ba": 0.0, "Ta": 0.0}, "threshold_shift_V": -1.917, "largest_force_left_eV_per_angstrom": 0.091, "dopants": {"Ba": {"effective_coordination_number": 6.1, "oxygen_bond_angstrom": 2.731, "share_of_its_oxygens_on_Si": 0.35, "share_of_its_oxygens_on_Hf": 0.58}, "Ta": {"effective_coordination_number": 4.31, "oxygen_bond_angstrom": 1.897, "share_of_its_oxygens_on_Si": 0.0, "share_of_its_oxygens_on_Hf": 0.56}}, "Si_O_Si_bridges": 44, "oxygens_on_one_Si": 7, "O_O_bonds": 0}, "structure_from_the_learned_potentials": {"cell_angstrom": [10.5, 10.5, 30.0], "elements": "O O O O O Si Si O O O O O O O Si O O Si O O O Si Si Si Si O O Si O O O Si O Si O O O O O O O Si O O O Si O Si O O Si Si O O Si O Si O O Si Si O O O Si O Si O O Si O Si Hf Hf Hf Hf Hf O O O O Hf O O Hf O Hf Hf Hf O O O O Hf O Hf O O O O O O O O O O O O O O O Hf Hf O Hf O Hf O O O Hf O Hf O O O O Hf O Hf O Hf Hf Hf O O O O O O O O O Hf O O O Ba O Ba O O Ba Ba O O O Ba Ba Ta O Ta O", "tags": "1110111100111110000111101000101100000110110110000100000100101100011000012121212121222121221112221112222122112112122122121111221111112122122122111111111111111111111", "positions_angstrom": [[5.379, 10.112, 11.252], [2.342, 8.764, 13.539], [2.05, 4.774, 10.301], [6.349, 4.383, 5.958], [7.044, 8.917, 9.548], [2.609, 7.711, 12.366], [1.604, 5.066, 11.854], [2.475, 8.258, 10.861], [3.03, 7.819, 6.31], [0.044, 4.913, 8.688], [10.156, 0.098, 10.303], [8.523, 4.731, 13.772], [7.675, 0.787, 10.653], [8.095, 5.118, 11.149], [4.091, 0.707, 11.22], [4.617, 9.996, 6.479], [5.6, 1.878, 5.964], [1.66, 4.864, 8.745], [2.139, 3.711, 7.712], [1.459, 6.593, 12.388], [7.7, 9.16, 12.19], [6.63, 5.042, 10.455], [2.558, 9.226, 9.614], [7.954, 4.515, 6.222], [6.955, 9.836, 10.911], [3.749, 8.804, 8.659], [10.024, 2.492, 7.644], [2.183, 3.877, 6.092], [6.601, 3.501, 9.861], [4.959, 3.397, 8.038], [7.507, 7.856, 14.459], [9.101, 5.36, 12.432], [3.728, 3.622, 5.662], [8.817, 10.15, 6.358], [9.662, 0.844, 5.627], [1.021, 2.878, 5.496], [1.15, 9.013, 8.657], [5.4, 5.081, 11.51], [6.472, 6.314, 9.405], [2.187, 6.271, 8.15], [0.066, 4.601, 12.082], [4.432, 5.372, 12.795], [5.723, 0.973, 8.437], [9.217, 6.988, 12.532], [2.872, 0.19, 10.196], [6.803, 7.678, 8.509], [1.872, 5.429, 5.683], [10.202, 9.527, 9.141], [5.679, 7.827, 7.34], [5.096, 5.1, 14.19], [5.149, 3.364, 6.41], [10.038, 2.383, 6.016], [9.385, 9.998, 7.86], [8.171, 4.303, 7.838], [5.798, 0.552, 6.855], [4.585, 2.067, 10.476], [9.48, 3.697, 8.586], [8.848, 3.365, 5.476], [9.62, 1.634, 12.346], [4.233, 8.568, 7.145], [8.593, 8.27, 13.36], [9.307, 2.778, 9.939], [7.244, 10.468, 6.475], [8.555, 5.945, 5.706], [9.135, 7.288, 6.425], [2.952, 4.551, 12.65], [5.521, 2.455, 9.226], [8.223, 7.359, 7.784], [0.26, 7.228, 6.603], [1.817, 6.752, 6.638], [8.934, 8.699, 5.624], [9.192, 1.423, 10.848], [0.884, 1.374, 24.088], [5.974, 4.788, 20.329], [3.479, 3.125, 23.003], [0.038, 8.182, 20.152], [8.727, 6.624, 22.98], [0.861, 3.565, 20.288], [2.363, 4.873, 22.707], [10.105, 7.236, 16.177], [7.608, 4.875, 22.695], [4.306, 1.458, 20.279], [4.85, 3.129, 24.476], [7.292, 10.119, 24.513], [6.144, 1.373, 24.099], [8.887, 6.712, 20.915], [3.48, 6.626, 23.0], [9.606, 4.808, 20.073], [8.725, 10.124, 22.979], [2.036, 3.122, 24.524], [2.102, 4.827, 18.094], [9.679, 2.256, 15.954], [5.985, 9.533, 19.846], [6.144, 4.874, 24.096], [10.094, 3.124, 24.455], [0.889, 4.872, 24.09], [8.813, 3.053, 20.912], [8.834, 8.424, 19.02], [1.0, 4.362, 15.617], [4.889, 1.381, 22.518], [4.89, 8.375, 22.516], [7.293, 6.624, 24.511], [2.035, 6.625, 24.516], [3.579, 9.017, 18.413], [7.609, 8.374, 22.692], [10.136, 1.378, 22.498], [5.984, 6.923, 20.317], [6.126, 2.543, 20.336], [10.137, 8.378, 22.5], [7.652, 4.841, 19.359], [4.58, 1.295, 18.309], [6.146, 8.372, 24.095], [0.918, 6.43, 17.555], [7.292, 3.126, 24.513], [0.888, 8.375, 24.087], [3.302, 6.651, 20.83], [3.478, 10.128, 22.999], [4.848, 10.128, 24.471], [0.934, 8.219, 18.399], [2.034, 10.125, 24.52], [2.854, 0.186, 17.543], [0.733, 6.173, 19.901], [7.872, 1.464, 20.028], [2.347, 1.194, 19.358], [10.095, 6.626, 24.454], [4.848, 6.626, 24.476], [4.273, 0.304, 16.073], [7.438, 8.344, 20.405], [9.97, 4.727, 17.958], [4.318, 8.392, 20.122], [3.454, 3.154, 20.927], [2.53, 4.852, 20.032], [8.726, 3.125, 22.98], [0.68, 1.426, 20.429], [2.361, 1.377, 22.705], [10.137, 4.873, 22.502], [9.886, 9.066, 13.982], [2.364, 8.378, 22.706], [4.887, 4.879, 22.517], [0.705, 9.952, 20.639], [10.092, 10.13, 24.453], [7.608, 1.374, 22.701], [3.687, 10.128, 20.966], [1.048, 8.244, 15.128], [6.945, 0.248, 15.541], [9.766, 1.422, 19.072], [1.428, 9.906, 16.089], [5.197, 9.19, 14.223], [2.231, 6.973, 16.099], [7.737, 2.368, 14.026], [4.491, 4.765, 19.126], [3.612, 0.861, 12.708], [7.986, 5.796, 16.004], [9.241, 10.101, 17.015], [6.052, 2.876, 16.15], [4.054, 7.004, 12.616], [7.286, 1.025, 18.164], [3.797, 4.367, 16.292], [1.331, 1.122, 13.87], [5.922, 1.185, 16.813], [8.34, 10.203, 20.936], [0.435, 3.25, 16.889], [1.897, 2.032, 16.843]]}, "structure_after_r2SCAN": {"cell_angstrom": [10.5, 10.5, 30.0], "elements": "O O O O O Si Si O O O O O O O Si O O Si O O O Si Si Si Si O O Si O O O Si O Si O O O O O O O Si O O O Si O Si O O Si Si O O Si O Si O O Si Si O O O Si O Si O O Si O Si Hf Hf Hf Hf Hf O O O O Hf O O Hf O Hf Hf Hf O O O O Hf O Hf O O O O O O O O O O O O O O O Hf Hf O Hf O Hf O O O Hf O Hf O O O O Hf O Hf O Hf Hf Hf O O O O O O O O O Hf O O O Ba O Ba O O Ba Ba O O O Ba Ba Ta O Ta O", "tags": "1110111100111110000111101000101100000110110110000100000100101100011000012121212121222121221112221112222122112112122122121111221111112122122122111111111111111111111", "positions_angstrom": [[5.267, 10.139, 11.109], [2.132, 8.713, 13.466], [2.033, 4.709, 10.294], [6.349, 4.383, 5.958], [7.003, 8.982, 9.433], [2.449, 7.714, 12.275], [1.529, 5.024, 11.837], [2.35, 8.38, 10.829], [3.03, 7.819, 6.31], [0.044, 4.913, 8.688], [10.053, 0.025, 10.337], [8.285, 4.642, 13.634], [7.584, 0.805, 10.598], [8.118, 5.133, 11.014], [3.995, 0.744, 11.13], [4.617, 9.996, 6.479], [5.6, 1.878, 5.964], [1.66, 4.864, 8.745], [2.139, 3.711, 7.712], [1.328, 6.579, 12.223], [7.537, 9.068, 12.019], [6.613, 5.055, 10.442], [2.546, 9.284, 9.568], [7.954, 4.515, 6.222], [6.843, 9.856, 10.812], [3.749, 8.804, 8.659], [10.024, 2.492, 7.644], [2.183, 3.877, 6.092], [6.584, 3.509, 9.854], [4.959, 3.397, 8.038], [7.22, 7.846, 14.289], [9.014, 5.302, 12.4], [3.728, 3.622, 5.662], [8.817, 10.15, 6.358], [9.662, 0.844, 5.627], [1.021, 2.878, 5.496], [1.15, 9.013, 8.657], [5.404, 5.089, 11.526], [6.433, 6.336, 9.399], [2.187, 6.271, 8.15], [-0.005, 4.554, 12.058], [4.363, 5.46, 12.742], [5.723, 0.973, 8.437], [9.113, 6.932, 12.529], [2.818, 0.291, 10.029], [6.803, 7.678, 8.509], [1.872, 5.429, 5.683], [10.202, 9.527, 9.141], [5.679, 7.827, 7.34], [4.969, 5.375, 14.186], [5.149, 3.364, 6.41], [10.038, 2.383, 6.016], [9.385, 9.998, 7.86], [8.171, 4.303, 7.838], [5.798, 0.552, 6.855], [4.548, 2.118, 10.457], [9.48, 3.697, 8.586], [8.848, 3.365, 5.476], [9.508, 1.638, 12.311], [4.233, 8.568, 7.145], [8.362, 8.22, 13.245], [9.279, 2.745, 9.903], [7.244, 10.468, 6.475], [8.555, 5.945, 5.706], [9.135, 7.288, 6.425], [2.9, 4.591, 12.652], [5.515, 2.458, 9.227], [8.223, 7.359, 7.784], [0.26, 7.228, 6.603], [1.817, 6.752, 6.638], [8.934, 8.699, 5.624], [9.105, 1.407, 10.826], [0.154, 1.261, 23.629], [5.326, 4.668, 19.885], [2.749, 3.011, 22.544], [-0.656, 8.072, 19.741], [7.997, 6.511, 22.521], [0.16, 3.441, 19.854], [1.632, 4.76, 22.248], [9.652, 7.11, 15.767], [6.877, 4.762, 22.236], [3.67, 1.351, 19.874], [4.12, 3.015, 24.018], [6.562, 10.005, 24.054], [5.414, 1.259, 23.64], [8.194, 6.587, 20.453], [2.75, 6.513, 22.541], [8.91, 4.698, 19.615], [7.995, 10.011, 22.52], [1.306, 3.008, 24.065], [1.407, 4.586, 17.697], [9.252, 2.12, 15.687], [5.309, 9.444, 19.452], [5.414, 4.761, 23.638], [9.364, 3.01, 23.996], [0.158, 4.758, 23.631], [8.07, 3.005, 20.459], [8.155, 8.288, 18.549], [0.528, 4.25, 15.154], [4.159, 1.267, 22.059], [4.159, 8.261, 22.057], [6.563, 6.511, 24.052], [1.304, 6.511, 24.058], [3.001, 8.892, 17.977], [6.878, 8.26, 22.233], [9.406, 1.264, 22.039], [5.3, 6.809, 19.882], [5.464, 2.459, 19.933], [9.407, 8.265, 22.041], [6.961, 4.768, 18.826], [3.998, 1.271, 17.906], [5.416, 8.258, 23.636], [0.316, 6.325, 17.216], [6.562, 3.012, 24.054], [0.158, 8.262, 23.628], [2.598, 6.542, 20.378], [2.747, 10.014, 22.54], [4.118, 10.014, 24.012], [0.291, 8.137, 18.028], [1.303, 10.011, 24.062], [2.339, 0.101, 17.183], [0.072, 6.055, 19.469], [7.227, 1.343, 19.641], [1.705, 1.073, 18.92], [9.365, 6.512, 23.995], [4.118, 6.512, 24.017], [3.778, 0.201, 15.686], [6.756, 8.228, 19.943], [9.355, 4.641, 17.499], [3.652, 8.279, 19.723], [2.749, 3.021, 20.478], [1.849, 4.717, 19.644], [7.995, 3.012, 22.521], [0.067, 1.294, 20.059], [1.631, 1.263, 22.246], [9.406, 4.759, 22.043], [9.593, 9.123, 13.796], [1.633, 8.264, 22.248], [4.157, 4.766, 22.058], [0.072, 9.818, 20.25], [9.362, 10.017, 23.994], [6.878, 1.26, 22.243], [2.988, 10.021, 20.516], [0.664, 8.162, 14.89], [6.472, 0.251, 15.187], [9.12, 1.276, 18.76], [0.935, 9.83, 15.847], [4.936, 9.122, 14.001], [1.766, 6.83, 15.88], [7.459, 2.281, 13.827], [3.824, 4.673, 18.701], [3.477, 0.842, 12.597], [7.357, 5.697, 15.819], [8.703, 10.029, 16.643], [5.505, 2.845, 15.75], [3.914, 7.029, 12.392], [6.672, 0.933, 17.787], [3.305, 4.411, 16.024], [1.146, 1.094, 13.812], [5.354, 1.162, 16.423], [7.697, 10.051, 20.483], [0.016, 3.215, 16.508], [1.486, 1.991, 16.379]]}, "run_times": ["melt and quench of 2 cells with the learned potential PET-MAD, 64 runs (163 atoms): 2,052 to 5,131 s each on 4 vCPUs (AMD EPYC, Intel Xeon).", "r²SCAN relaxation, 128 runs (163 atoms): 124 to 1,197 s each on 16 vCPUs (AMD EPYC, Intel Xeon).", "HSE06 single point, 4 runs (163 atoms): 412 to 1,347 s each on 16 vCPUs (AMD EPYC, Intel Xeon)."]}